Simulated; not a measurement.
{"formula": "Fe3Si", "space_group": "Fm-3m", "property": "core-level shift in X-ray photoemission", "of": {"line": "Si 2p", "reference": "silicon, in space group 227"}, "method": {"name": "r²SCAN without spin–orbit coupling, with a core electron lifted to the Fermi level on one atom in a supercell of 32 atoms, and the valence electrons relaxed (ΔSCF). Our own script subtracts the reference crystal's result", "program": "VASP 6.6.1, with our DFT code and pydefect 0.10.1 for a charged supercell's images", "known_error": "Our only tests on magnets were ten lines of Fe, Co, Ni, NiO, Co₃Sn₂S₂, CuBi₂O₄ and VN (to which r²SCAN gives moments), of which divalent Cu's lay 1.5 eV below the measured one, and the others from 0.7 below to 0.4 above, while in ionic oxides without moments most lines were about 1 eV too high."}, "notes": ["The reference is counted from its valence band's top, so the shift is higher than it would be from its Fermi level, by up to its gap. The reference's hole is corrected for its periodic images, and that is subtracted with it.", "A positive shift is a higher binding energy than the reference's. The initial-state part is from the level's depth in the ground state, and the screening part is positive where the hole is screened less well than in the reference. Satellites, vibrations and surfaces are left out.", "The level's depth is from the crystal's own cell, and the screening part from two runs of the supercell with the same settings, with the hole and without. There the hole's atom is a species of its own, and the others may have softer PAW files.", "The reference was calculated at its measured structure.", "The remaining notes are on the crystal's structure and ground state.", "A real form can lie above another if it is made at high pressure or temperature. DFT can also misrank two forms, as r²SCAN puts rutile above anatase, and hcp Co above bcc.", "r²SCAN puts the magnetic metals Cr, Fe and Co too low in energy beside many of their compounds, so one that has been made can seem unstable, most of all where that element is among its competing phases.", "r²SCAN can give a metal moments that are too large, or that the real one lacks, and can choose the wrong order."], "values": {"binding_energy_from_the_fermi_level_eV": 99.31, "binding_energy_shift_eV": 0.52, "initial_state_part_eV": 0.69, "screening_part_eV": -0.17, "counted_from": "the Fermi level", "reference_counted_from": "the valence band's top"}, "structure": {"cell": {"a": 5.621}, "sites": [["Fe", "4a", 0, 0, 0], ["Fe", "8c", 0.25, 0.25, 0.25], ["Si", "4b", 0.5, 0.5, 0.5]], "relaxed_in": "r²SCAN", "starting_structure": "a measured one from the Crystallography Open Database"}, "ground_state": {"method": "r²SCAN", "program": "our DFT code", "energy_above_hull_meV_per_atom": 15, "magnetic_order": "ferromagnetic"}, "notes_on_the_results": {"notes": ["The spins were started in the crystal's ferromagnetic order. The reference, silicon, is calculated with no moments allowed, so any shift includes what the moments themselves do.", "The remaining notes are on the crystal's structure and ground state.", "The crystal lies 15 meV per atom above another structure of this formula, one from our own calculations in space group Pm-3n."]}, "run_times": {"this_property": ["Our DFT code, r²SCAN DFPT permittivity and Born charges with their ground state (2 atoms, 9×9×9 k-mesh, 10×10×10 k-mesh for the field's response in a reduced basis): 9 s on 4 vCPUs (Intel Xeon).", "pydefect, image-charge correction: 2 s on 4 vCPUs (AMD EPYC).", "Its runs, timed or not, include those on its reference."]}}